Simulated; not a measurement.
{"formula": "Cs2Sn(NH2)6", "space_group": "P-3", "property": "Mössbauer parameters", "of": {"nucleus": "119Sn"}, "method": {"name": "r²SCAN+rVV10", "program": "dft", "known_error": "In our tests its isomer shifts missed 27 measured ones by 0.12 mm/s on average, and its splittings were typically a quarter off, and too large for tin(II)."}, "notes": ["The parameters are for atoms at rest. Velocities are for the γ ray of 23.87 keV. The splitting has the sign of eQVzz, for the excited level's tabulated quadrupole moment Q of −132 mb (Stone, IAEA, INDC(NDS)-0833, 2021).", "The isomer shift is against CaSnO₃ or SnO₂, from the density at the nucleus by a straight line that is fitted to the measured shifts of 27 sites. How well it ranks similar crystals hasn't been tested.", "Spin–orbit coupling is left out, which can move the gradients at and beside Sn. In our tests it moved some heavy elements' by next to nothing, and Bi's in Bi₂Se₃ by over half.", "The remaining notes are on the crystal's structure and ground state.", "The gap in r²SCAN+rVV10 is typically 20 to 30% too narrow, by our tests."], "values": {"sites": {"Sn": {"isomer_shift_mm_per_s": 0.39, "quadrupole_splitting_mm_per_s": 0.1, "Vzz_1e21_V_per_m2": -1.15, "asymmetry": 0, "Vzz_axis": "along c"}}}, "structure": {"cell": {"a": 6.869, "c": 5.554}, "sites": [["Cs", "2d", "1/3", "2/3", 0.2402], ["Sn", "1a", 0, 0, 0], ["N", "6g", 0.1071, 0.3028, 0.7824], ["H", "6g", 0.0682, 0.2584, 0.6064], ["H", "6g", 0.1269, 0.7226, 0.7853]], "relaxed_in": "r²SCAN+rVV10", "starting_structure": "a calculated one from the Materials Project"}, "ground_state": {"method": "r²SCAN+rVV10", "program": "dft", "energy_above_hull_meV_per_atom": 0, "magnetic_order": "none"}, "notes_on_the_results": {"notes": ["By Löwdin's projections, Sn's valence shell holds 0.90 s and 1.63 p electrons, of which the p orbital along the axis of Vzz holds 0.55 electrons, and the two across it 0.54 each on average. These counts move charge from anions to cations, so they compare only between sites with like neighbours, and to about 0.03 electron. In our tests an imbalance of under 0.2 electron followed the gradient poorly. In a few test crystals an s electron was worth about +3.6 mm/s of shift, and a p electron −0.4."]}, "run_times": {"this_property": ["r²SCAN+rVV10 single point with electric field gradients (21 atoms, 180 k-points): 6 s on 16 vCPUs (AMD EPYC).", "r²SCAN+rVV10 single point (21 atoms, 180 k-points): 6 s on 16 vCPUs (AMD EPYC).", "Together these used 3.2 vCPU-minutes."]}}